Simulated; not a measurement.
{"formula": "Ce2UP3", "space_group": "P-3m1", "property": "band gap", "method": {"name": "HSE06, without phonons or spin–orbit coupling", "program": "dft", "known_error": "In our tests HSE06 closed several narrow gaps, of up to 0.3 eV, and an optical one of 0.75 eV. A zero can also be false where the real crystal has a lower symmetry."}, "notes": ["The run keeps the crystal's symmetry, so it could miss a gap that needs orbitals or charges to order.", "The remaining notes are on the crystal's structure and ground state.", "r²SCAN leaves the 4f electron of trivalent Ce at the Fermi level, which can make an insulator a metal. A partly filled 4f shell has several states in r²SCAN, and a calculation can end in one that is up to 0.1 eV per atom above the lowest.", "A partly filled 5f shell has several states in r²SCAN, and a calculation can end in one that is up to 0.1 eV per atom above the lowest, with another gap and another ranking of the magnetic orders. In our tests, r²SCAN's volumes for metals with moments on uranium ran from 4% too small to 7% too large.", "DFT can miss strong correlation in the 5f bands of uranium, so the real states at the Fermi level may be quite different.", "r²SCAN+rVV10 can give a metal moments that are too large, or that the real one lacks, and can choose the wrong order."], "caution": "The crystal's structure or ground state is in some doubt; see the notes after the results.", "values": {"band_gap_eV": 0.0}, "structure": {"cell": {"a": 4.08, "c": 10.218}, "sites": [["Ce", "2d", "1/3", "2/3", 0.3325], ["U", "1a", 0, 0, 0], ["P", "1b", 0, 0, 0.5], ["P", "2d", "1/3", "2/3", 0.8413]], "relaxed_in": "r²SCAN+rVV10", "starting_structure": "a calculated one from the Open Quantum Materials Database"}, "ground_state": {"method": "r²SCAN+rVV10", "program": "dft", "energy_above_hull_meV_per_atom": 10, "band_gap_eV": 0.0, "band_gap_with_spin_orbit_eV": 0.0, "magnetic_order": "ferrimagnetic"}, "notes_on_the_results": {"notes": ["Neither spin has a gap at the Fermi level in HSE06.", "The remaining notes are on the crystal's structure and ground state.", "The ground state's moments on uranium are the spins alone, without the orbital moments that spin–orbit coupling brings. The real moments on uranium, and their order, may be quite different, and in many such metals they vanish."]}, "run_times": {"this_property": ["HSE06 single point with band energies, 2 runs (6 atoms, 144 k-points, bands at 9 k-points, spin-polarised): 6.3 to 9.7 min each on 16 vCPUs.", "PBEsol+U single point, 5 runs (6 atoms, 36 k-points, spin-polarised): 9 s to 6.7 min each on 4 vCPUs (Intel Xeon), summing to 10 min.", "PBEsol+U search for the lowest filling of the orbitals (6 atoms, 36 k-points, spin-polarised, light settings): 89 s on 4 vCPUs (Intel Xeon).", "PBEsol+U single point, with its SCF unconverged (6 atoms, 36 k-points, spin-polarised): 80 s on 16 vCPUs (Intel Xeon).", "HSE06 single point with band energies, with its SCF unconverged, 4 runs (6 atoms, 144 k-points, bands at 9 k-points, spin-polarised): 39 s to 2.3 min each on 16 vCPUs, summing to 5.3 min.", "Together these used 6.8 vCPU-hours."]}}